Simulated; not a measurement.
{"formula": "HfRhPt4", "space_group": "C2/m", "property": "optical response and colour of a metal", "method": {"name": "r²SCAN", "program": "dft", "known_error": "In our tests on 21 metals, its reflectance near 633 nm missed the measured one by 4 percentage points in the median, but by 19 to 28 in copper, TiN and AuAl₂, and in an earlier test by 38 in VN."}, "notes": ["The spectrum is that of independent particles, without local fields or spin–orbit coupling. The free electrons' damping isn't calculated, but taken as 0.1 eV. The transitions between bands are smeared by 0.1 eV, and their lifetimes, which would smooth peaks and dips, are left out.", "A reflectance is a flat surface's at normal incidence, and the colour is that of its mirror reflection in daylight. They and ε are means over polarisations. The film is free-standing and has that mean ε, and the sunlight is AM1.5G. The sphere is far smaller than the wavelength, and a value for a range is a mean over photon energy.", "The lowest plasmon is taken as the first energy at which ε₁ rises through zero with an ε₂ under 2, or under 5 if that zero is sharp."], "values": {"unscreened_plasma_energy_of_free_electrons_eV": 4.71, "least_unscreened_plasma_energy_over_polarisations_eV": 4.23, "polarisation_of_plasmon_and_onset": "in the direction in which the crystal conducts best", "lowest_plasmon_eV": null, "interband_onset_eV": null, "reflectance_percent": {"450 nm": 55, "550 nm": 60, "633 nm": 66, "650 nm": 67}, "permittivity_at_633_nm": {"ε1": -10, "ε2": 24}, "interband_ε2": {"0.5 eV": 118, "0.75 eV": 76, "1 eV": 52, "1.25 eV": 41, "1.5 eV": 33, "2 eV": 23, "3 eV": 16, "5 eV": 10}, "plasmonic_quality_−ε1/ε2_at_633_nm": 0.43, "colour_CIELAB": {"L*": 82, "a*": 3, "b*": 5, "C*": 6}, "sunlight_absorbed_by_an_opaque_piece_percent": 33, "daylight_through_a_10_nm_film_percent": 21, "width_of_hyperbolic_range_eV": 0.0, "absorption_of_a_small_sphere_in_water_um2_per_um3": {"400 to 700 nm": 14, "700 to 1350 nm": 3.6}, "mean_interband_ε2_from_800_to_2500_nm": 59}, "structure": {"cell": {"a": 4.867, "b": 8.483, "c": 4.839, "beta": 109.95}, "sites": [["Hf", "2a", 0, 0, 0], ["Rh", "2d", 0, 0.5, 0.5], ["Pt", "4g", 0, 0.3361, 0], ["Pt", "4h", 0, 0.168, 0.5]], "relaxed_in": "r²SCAN", "starting_structure": "a calculated one from the Alexandria database"}, "ground_state": {"method": "r²SCAN", "program": "dft", "energy_above_hull_meV_per_atom": 80, "magnetic_order": "none"}, "notes_on_the_results": {"notes": ["The free electrons' plasma energy is 4.71 eV (5.0 at 10° from a, 4.8 along b and 4.2 nearly perpendicular to the ab plane). The plasmon is given for light polarised in the direction in which the crystal conducts best. That polarisation's ε₁ first rises through zero at 3.73 eV, but with an ε₂ of 12 that is too damped to count as a plasmon. That polarisation has no plasmon up to 24 eV.", "For light polarised in the direction in which the crystal conducts best, the ε₂ of the transitions between bands is already over 1 at 0.3 eV, the lowest energy that is looked at, so no onset is given.", "At 633 nm, depending on the polarisation, the reflectance runs from 63 to 69%, a contrast of 6 points.", "The absorption of a small sphere of it in water has no strong, clear peak between 0.5 and 5 eV, but rises to 53 μm² per μm³ by 5 eV. The sphere's plasmon needs ε₁ near −3.5 and a small ε₂.", "From 3.74 eV to 4.49 eV, ε₁ is negative for one polarisation and positive for another, and that is the widest of several such stretches. But to count as hyperbolic it has to be larger in size than ε₂ in both, and no such range is 0.05 eV wide. Within that stretch it comes nearest at 4.32 eV, where ε is −2.0 + 11i nearly perpendicular to the ab plane and 2.7 + 14i along b."]}, "run_times": {"this_property": ["r²SCAN single point with independent-particle optics (6 atoms, 600 k-points, 118 bands, k·p interpolation between the k-points): 3.1 min on 4 vCPUs (Intel Xeon)."]}}